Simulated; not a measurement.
{"formula": "C14H8CuF4O5", "space_group": "P-1", "property": "effective masses", "method": {"name": "r²SCAN+rVV10 without spin–orbit coupling or phonons, as the bare bands' conductivity masses, averaged over each edge's carriers at 300 K", "program": "The DFT code and BoltzTraP2 26.3.1"}, "notes": ["A carrier's mass is the harmonic mean over directions.", "The distance to the next band is the least at one k-point, among the states within 0.1 eV of the edge.", "The moments are held in their order, which a real crystal may have lost at 300 K. Another order, even of nearly the same energy, can halve or double a heavy mass.", "Values are capped at 50 mₑ. A heavier mass is only rough, and the interpolation's noise can make it far too light.", "Coordinates of k are in the reciprocal axes of the conventional cell.", "The remaining notes are on the crystal's structure and ground state.", "r²SCAN binds monovalent Cu in oxides too weakly against divalent Cu and the metal, by about 0.1 eV for each Cu atom in our test against measurement. So it makes Cu₂O unstable against CuO and Cu, though the real one is stable.", "Without a U, the gap in r²SCAN+rVV10 of a compound with moments on an open d shell can be several times too narrow.", "r²SCAN+rVV10 can choose the wrong magnetic order, or give one to a crystal that really has none."], "caution": "Some of these results are doubtful; see the notes after them.", "values": {"electron_mass_mₑ": "over 50", "electron_masses_by_direction_mₑ": {"along b": "over 50", "normal to the ab plane": "over 50", "at 3° from a": "over 50"}, "electron_density_of_states_mass_mₑ": 21, "effective_density_of_conduction_states_at_300_K_per_cm3": 2.4e+21, "conduction_bottom_at": "zone-boundary point k = (0.5, 0, 0)", "distance_to_the_next_conduction_band_of_its_spin_eV": 2.01, "hole_mass_mₑ": 48, "hole_masses_by_direction_mₑ": {"at 11° from the normal to the bc plane": 21, "at 11° from c": "over 50", "normal to the ac plane": "over 50"}, "hole_density_of_states_mass_mₑ": 13, "effective_density_of_valence_states_at_300_K_per_cm3": 1.2e+21, "valence_top_at": "zone-boundary point k = (0.5, 0, 0)", "distance_to_the_next_valence_band_of_its_spin_eV": 0.12}, "structure": {"cell": {"a": 7.239, "b": 9.514, "c": 9.935, "alpha": 84.28, "beta": 83.71, "gamma": 87.06}, "sites": [["Cu", "2i", 0.154, 0.4485, 0.0345], ["H", "2i", 0.1074, 0.9382, 0.6056], ["H", "2i", 0.2025, 0.1704, 0.355], ["H", "2i", 0.3019, 0.4876, 0.3099], ["H", "2i", 0.4467, 0.0761, 0.1859], ["H", "2i", 0.485, 0.301, 0.0315], ["H", "2i", 0.4915, 0.7026, 0.2602], ["H", "2i", 0.4776, 0.1426, 0.5558], ["H", "2i", 0.4856, 0.5803, 0.8808], ["C", "2i", 0.0004, 0.9744, 0.6803], ["C", "2i", 0.0365, 0.0819, 0.7564], ["C", "2i", 0.0645, 0.7326, 0.0827], ["C", "2i", 0.0972, 0.8609, 0.1499], ["C", "2i", 0.1738, 0.0836, 0.2986], ["C", "2i", 0.1587, 0.5686, 0.7634], ["C", "2i", 0.2353, 0.5242, 0.5179], ["C", "2i", 0.2484, 0.6079, 0.6229], ["C", "2i", 0.2695, 0.9225, 0.1345], ["C", "2i", 0.3106, 0.0327, 0.2044], ["C", "2i", 0.3189, 0.5563, 0.3876], ["C", "2i", 0.3547, 0.7262, 0.5917], ["C", "2i", 0.4221, 0.6771, 0.3612], ["C", "2i", 0.4411, 0.7638, 0.4633], ["O", "2i", 0.0126, 0.405, 0.2138], ["O", "2i", 0.0875, 0.2736, 0.9666], ["O", "2i", 0.1937, 0.6376, 0.0844], ["O", "2i", 0.2644, 0.5101, 0.848], ["O", "2i", 0.4183, 0.363, 0.093], ["F", "2i", 0.1394, 0.4058, 0.5472], ["F", "2i", 0.2054, 0.137, 0.7351], ["F", "2i", 0.3728, 0.8073, 0.6932], ["F", "2i", 0.4047, 0.8723, 0.0447]], "relaxed_in": "r²SCAN+rVV10", "starting_structure": "a measured one from the Crystallography Open Database"}, "ground_state": {"method": "r²SCAN+rVV10", "program": "dft", "energy_above_hull_meV_per_atom": 263, "magnetic_order": "antiferromagnetic"}, "notes_on_the_results": {"notes": ["Electrons, whose edge lies at the zone-boundary point k = (0.5, 0, 0): 440 mₑ along b, 1500 normal to the ab plane and 20000 at 3° from a, with a harmonic mean of 1000. Their density-of-states mass, with all bands and valleys, is 21.0 mₑ. At the edge's own wavevector, the next band of its spin lies 2.06 eV higher. Among the states within 0.1 eV of the edge, that vertical distance falls to about 2.01 eV.", "Holes, whose edge lies at the zone-boundary point k = (0.5, 0, 0): 20.6 mₑ at 11° from the normal to the bc plane, 76 at 11° from c and 1700 normal to the ac plane, with a harmonic mean of 48.1. Their density-of-states mass, with all bands and valleys, is 13.1 mₑ. At the edge's own wavevector, the next band of its spin lies 0.18 eV lower. Among the states within 0.1 eV of the edge, that vertical distance falls to about 0.12 eV.", "HSE06 puts the conduction bottom at zone-boundary point k = (0, 0.5, 0.5), so the electrons' masses may differ from these.", "HSE06 puts the valence top at zone-boundary point k = (0, 0.5, 0.5), so the holes' masses may differ from these.", "The gap of these bands, 1.65 eV, is well under HSE06's, 3.55, but HSE06 can overstate the gaps of such compounds, so either may be the nearer.", "The remaining notes are on the crystal's structure and ground state.", "Its volume ends 6% smaller than in the measured structure from which it began. The calculation leaves out thermal and zero-point expansion."], "on_the_method": {"known_error": "We have no test on magnets or on crystals of molecules or on bands as narrow as its electrons' and holes', whose masses depend strongly on the functional, and whose real carriers often hop as small polarons."}}, "run_times": {"this_property": ["r²SCAN+rVV10 single point with band energies, 5 runs (64 atoms, 60 k-points, spin-polarised): from 1.8 min (bands at 46 k-points) to 16 min (bands at 320 k-points) on 16 vCPUs, summing to 29 min.", "BoltzTraP2, band interpolation and Boltzmann transport (64 atoms, 10 bands, 46 irreducible k-points): 3 s on 4 vCPUs (AMD EPYC).", "Together these used 7.8 vCPU-hours."]}}